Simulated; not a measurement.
{"formula": "BaSrCuAl", "space_group": "R3m", "property": "optical response and colour of a metal", "method": {"name": "r²SCAN+rVV10", "program": "dft", "known_error": "In our tests on 21 metals, its reflectance near 633 nm missed the measured one by 4 percentage points in the median, but by 19 to 28 in copper, TiN and AuAl₂, and in an earlier test by 38 in VN."}, "notes": ["The spectrum is that of independent particles, without local fields or spin–orbit coupling. The free electrons' damping isn't calculated, but taken as 0.1 eV. The transitions between bands are smeared by 0.1 eV, and their lifetimes, which would smooth peaks and dips, are left out.", "A reflectance is a flat surface's at normal incidence, and the colour is that of its mirror reflection in daylight. They and ε are means over polarisations. The film is free-standing and has that mean ε, and the sunlight is AM1.5G. The sphere is far smaller than the wavelength, and a value for a range is a mean over photon energy.", "r²SCAN+rVV10 puts the filled d bands of Cu too high, so any transitions from them begin too low, in a true metal by some tenths of an eV. These are the figures of the magnetic order that is given, and can change much with that order. The plasma energy and colour can be far off if the moments are false. Local fields would change ε most for light polarised perpendicular to its layers.", "The lowest plasmon is taken as the first energy at which ε₁ rises through zero with an ε₂ under 2, or under 5 if that zero is sharp. The strongest peak of energy loss can lie far higher. Over 8 eV ε₁ often grazes zero, so the plasmon can be many eV wide, and another zero could have counted. Its energy hasn't been tested against measurement."], "caution": "The crystal's structure or ground state is in some doubt; see the notes after the results.", "structure": {"cell": {"a": 4.415, "c": 25.3}, "sites": [["Ba", "3a", 0, 0, 0], ["Sr", "3a", 0, 0, 0.1746], ["Cu", "3a", 0, 0, 0.4252], ["Al", "3a", 0, 0, 0.7578]], "relaxed_in": "r²SCAN+rVV10", "starting_structure": "a calculated one from the Alexandria database"}, "values": {"unscreened_plasma_energy_of_free_electrons_eV": 2.78, "least_unscreened_plasma_energy_over_polarisations_eV": 1.81, "polarisation_of_plasmon_and_onset": "across c", "lowest_plasmon_eV": 8.38, "interband_onset_eV": null, "reflectance_percent": {"450 nm": 58, "550 nm": 65, "633 nm": 67, "650 nm": 67}, "permittivity_at_633_nm": {"ε1": -9.1, "ε2": 7.9}, "interband_ε2": {"0.5 eV": 53, "0.75 eV": 45, "1 eV": 40, "1.25 eV": 26, "1.5 eV": 18, "2 eV": 7.4, "3 eV": 2.8, "5 eV": 2.6}, "plasmonic_quality_−ε1/ε2_at_633_nm": 1.2, "colour_CIELAB": {"L*": 85, "a*": -2, "b*": 8, "C*": 8}, "sunlight_absorbed_by_an_opaque_piece_percent": 35, "daylight_through_a_10_nm_film_percent": 53, "width_of_hyperbolic_range_eV": 0.0, "absorption_of_a_small_sphere_in_water_um2_per_um3": {"400 to 700 nm": 53, "700 to 1350 nm": 5.8}, "mean_interband_ε2_from_800_to_2500_nm": 36}, "ground_state": {"method": "r²SCAN+rVV10", "program": "dft", "energy_above_hull_meV_per_atom": 90, "magnetic_order": "ferromagnetic", "kind_of_order_is_decided_in_this_method": false}, "notes_on_the_results": {"notes": ["The free electrons' plasma energy is 2.78 eV (3.2 across c and 1.8 along c). The plasmon is given for light polarised across c, where the crystal conducts best. That polarisation's ε₁ first rises through zero at 3.38 eV, but with an ε₂ of 2.6 that is too damped to count as a plasmon. With such a loss a zero counts only if its width is under a fifth of its energy, and this one's width is 1.40 eV. The lowest zero that is sharp, or has little loss, is the plasmon at 8.38 eV.", "Up to 8 eV, the mean ε₂ of the transitions between bands has a local peak of 4.8 at 3.9 eV. For light polarised across c, the ε₂ of the transitions between bands is already over 1 at 0.3 eV, the lowest energy that is looked at, so no onset is given. A clear window, in which it stays under 1 just above the plasmon, is looked for only where the plasmon lies under 5 eV.", "At 633 nm, by axis, ε is −12 + 8.0i across c and −3.3 + 7.7i along c. Depending on the polarisation, it reflects 75% across c and 49% along c, a contrast of 26 points.", "Between 0.5 and 5 eV, a small sphere of it in water absorbs with its most prominent peak at 2.84 eV, where its cross-section for each volume is 124 μm² per μm³ and ε is −3.4 + 1.8i for the polarisation that absorbs most. The sphere's plasmon needs ε₁ near −3.5 and a small ε₂.", "From 0.3 eV, the lowest energy that is looked at, to 1.08 eV, ε₁ is negative for one polarisation and positive for another, and that is the widest of several such stretches. But to count as hyperbolic it has to be larger in size than ε₂ in both, and no such range is 0.05 eV wide. Within that stretch it comes nearest at 0.32 eV, where ε is −34 + 86i across c and 18 + 45i along c.", "The remaining notes are on the crystal's structure and ground state.", "The magnetic order is undecided, since no order with opposed spins was tried. DFT often gives a metal weak moments that the real one lacks, so this one's may not be real."]}, "run_times": {"this_property": ["r²SCAN+rVV10 single point with independent-particle optics (4 atoms, 1,728 k-points, 71 bands, k·p interpolation between the k-points, spin-polarised): 99 s on 16 vCPUs (AMD EPYC)."]}}